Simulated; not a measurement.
{"formula": "LaY7O12", "space_group": "C2/c", "property": "point defect", "of": {"defect": "Cl on O's site", "site": ["O", "8f", 0.1278, 0.3584, 0.0296]}, "method": {"name": "HSE06 supercell at one k-point, with the atoms held where r²SCAN left them after a search in PBEsol, and corrected for its size", "program": "VASP 6.6.1, with our DFT code for the band gap and the permittivities, and pydefect 0.10.1 for the correction", "known_error": "Twenty donors' levels were 0.13 eV from measured ones on average, but the eight deeper than 0.1 eV were 0.3 off and the worst 1.2."}, "notes": ["Charges from +1 to −1 were calculated, in a supercell of 80 atoms whose images lie 10.7 Å apart. There, at one mean-value k-point, away from Γ, VASP relaxed ten defect structures with PBEsol, and then, with r²SCAN, the best at each charge that the defect held. A relaxation stops, often at its first step in the second functional, once it is predicted to gain under 4 meV more in the first or 8 meV in the second, and that gain is counted. One that runs out of steps may have up to 50 meV left. The size correction (after Kumagai and Oba) uses a static permittivity of 13.7 to 13.8 by axis. Of three sites it is on the one that is lowest at a charge of +1, by 0.06 and 0.27 eV in PBEsol. Its other charges were started only there, and on another site its levels may differ. Of the six sites that O has, only three were calculated.", "Only the nearest neighbours are listed, so longer bonds may be left out.", "The remaining notes are on the crystal's structure and ground state.", "The gap in r²SCAN is typically 20 to 30% too narrow, by our tests."], "caution": "Some of these results are doubtful; see the notes after them.", "values": {"host_band_gap_eV": 5.57, "stable_charges": [1, 0, -1], "transition_levels": [{"charges": "+1/0", "above_valence_band_eV": 4.64, "below_conduction_band_eV": 0.93}, {"charges": "0/-1", "above_valence_band_eV": 5.28, "below_conduction_band_eV": 0.29}]}, "structure": {"cell": {"a": 15.083, "b": 10.706, "c": 10.697, "beta": 134.75}, "sites": [["La", "4a", 0, 0, 0], ["Y", "4b", 0, 0.5, 0], ["Y", "4e", 0, 0.2235, 0.25], ["Y", "4e", 0, 0.7151, 0.25], ["Y", "8f", 0.2194, 0.2513, 0.721], ["Y", "8f", 0.2463, 0.4982, 0.5269], ["O", "8f", 0.0967, 0.3718, 0.4577], ["O", "8f", 0.1067, 0.1333, 0.7555], ["O", "8f", 0.1278, 0.3584, 0.0296], ["O", "8f", 0.1333, 0.1453, 0.2381], ["O", "8f", 0.1407, 0.404, 0.7699], ["O", "8f", 0.1463, 0.107, 0.5146]], "relaxed_in": "r²SCAN", "starting_structure": "an ordered model of a disordered alloy, made by putting other elements into a structure from the Materials Project or the Crystallography Open Database and relaxing it with the learned potential PET-OMat"}, "ground_state": {"method": "r²SCAN", "program": "our DFT code", "energy_above_hull_meV_per_atom": 13, "magnetic_order": "none"}, "notes_on_the_results": {"notes": ["VASP then ran HSE06 on four of the defect's structures and on the perfect cell, with the atoms held. Those are the states that were stable in r²SCAN or might become so, and the hybrid hasn't tested any other charge. The valence-band top is the perfect cell's highest level, moved by r²SCAN's step from its k-point to the true top, and the gap of 5.6 eV is HSE06's by our DFT code.", "As the Fermi level rises through the gap, the defect's charge goes from +1 to 0, then −1. (+1/0) lies 4.64 eV above the valence-band top and 0.93 eV below the conduction-band bottom. (0/−1) lies 5.28 eV above the valence-band top and 0.29 eV below the conduction-band bottom.", "Counting from the valence-band top, the study from r²SCAN's energies, in the same gap, has (+1/0) at 4.34 eV; (0/−1) unsettled at 5.50 eV. That study's energy at a charge of 0 isn't plain r²SCAN's, whose self-interaction tends to spread a carrier. The trapped electron's energy is taken from its orbital, as calculated in the same structure without that carrier. Not all of that study's levels are settled.", "At a charge of +1, it has 4 Y at 2.53 to 2.82 Å and 3 O at 2.88 to 3.02 Å, where O had 4 Y at 2.27 to 2.37 Å and 2 O at 2.89 to 2.94 Å, and lies 0.4 Å off the site. At a charge of 0, with one unpaired electron and 70% of the atoms' spin on two Y and one La, it has 4 Y at 2.56 to 2.82 Å and 3 O at 2.91 to 3.03 Å, where O had 4 Y at 2.27 to 2.37 Å and 2 O at 2.89 to 2.94 Å, and lies 0.4 Å off the site. At a charge of −1, it has 4 Y at 2.56 to 2.80 Å and 3 O at 2.92 to 3.01 Å, where O had 4 Y at 2.27 to 2.37 Å and 2 O at 2.89 to 2.94 Å, and lies 0.4 Å off the site.", "With self-interaction taken out, the study in r²SCAN traps an electron 1.23 eV from the conduction-band bottom, at a charge of 0. Methods can differ by half an eV or more on such a carrier, even on one structure.", "Much of the conduction-band bottom lies on La, whose 4f levels r²SCAN misplaces, so the defect's levels are less sure than usual.", "HSE06 often makes so wide a gap too narrow, by a few tenths of an eV or, in the widest, by over 2 eV, so levels may lie further from one edge or both than is given, and one just inside the true gap may be missed."]}, "run_times": {"this_property": ["Our DFT code, r²SCAN single point (40 atoms, 24 k-points): 9 s on 16 vCPUs (AMD EPYC).", "Our DFT code, HSE06 single point with band energies (40 atoms, 2×2×2 k-mesh, bands at 3 k-points): 4.6 min on 16 vCPUs (AMD EPYC).", "Our DFT code, r²SCAN single point with band energies (40 atoms, 32 k-points, bands at 4 k-points): 17 s on 16 vCPUs (AMD EPYC).", "Our DFT code, r²SCAN DFPT Γ-point phonons, permittivity and Born charges with their ground state (40 atoms, 24 k-points, further k-points of its own for the field's response): 3.0 min on 16 vCPUs (AMD EPYC).", "pydefect, finite-size charge corrections, 18 runs: 2 to 3 s each on 4 vCPUs, summing to 46 s.", "Its runs, timed or not, include those on the perfect crystal, and the semilocal search for the defect's structures."]}}